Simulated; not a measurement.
{"formula": "Si3N4", "space_group": "Fd-3m", "property": "point defect", "of": {"defect": "Si vacancy", "site": ["Si", "16d", 0.5, 0.5, 0.5]}, "method": {"name": "r²SCAN supercell at one k-point, searched from several starting structures in PBEsol, corrected for its size, and set against HSE06's band edges", "program": "VASP 6.6.1, with our DFT code for the band edges and the permittivity, and pydefect 0.10.1 for the correction", "known_error": "This sort of defect wasn't checked systematically, but donors' levels deeper than 0.1 eV were 0.4 eV from measured ones on average, and anion vacancies' 0.6 eV, and localised holes were up to 0.8 eV too deep; formation energies were 0.5 eV off for Schottky and Frenkel pairs, nearly all in halides, and a like calculation of neutral oxygen vacancies was 0.8 eV off."}, "notes": ["At a charge of −2 or above, the vacancy's holes can bond the anions around it in many ways. So further starting structures brought those anions together, or moved one towards the empty site. The most promising new structures, if any, were also relaxed in r²SCAN, and count where it finds them clearly lower. A still lower one isn't ruled out.", "The remaining notes are on the crystal's structure and ground state.", "The gap in r²SCAN is typically 20 to 30% too narrow, by our tests."], "caution": "Some of these results are doubtful; see the notes after them.", "structure": {"origin_choice": 2, "cell": {"a": 7.73}, "sites": [["Si", "8a", 0.125, 0.125, 0.125], ["Si", "16d", 0.5, 0.5, 0.5], ["N", "32e", 0.2574, 0.2574, 0.2574]], "relaxed_in": "r²SCAN", "starting_structure": "a calculated one from the Open Quantum Materials Database"}, "values": {"host_band_gap_eV": 4.75, "stable_charges": null, "transition_levels": [{"charges": "+4/+3", "above_valence_band_eV": null, "below_conduction_band_eV": null}, {"charges": "+3/+2", "above_valence_band_eV": null, "below_conduction_band_eV": null}, {"charges": "+2/+1", "above_valence_band_eV": null, "below_conduction_band_eV": null}, {"charges": "+1/0", "above_valence_band_eV": null, "below_conduction_band_eV": null}, {"charges": "0/-1", "above_valence_band_eV": null, "below_conduction_band_eV": null}, {"charges": "-1/-2", "above_valence_band_eV": null, "below_conduction_band_eV": null}, {"charges": "-2/-3", "above_valence_band_eV": null, "below_conduction_band_eV": null}, {"charges": "-3/-4", "above_valence_band_eV": 2.94, "below_conduction_band_eV": 1.81, "kind": "hole localised at the defect"}], "formation_energy_with_fermi_level_at_valence_band_top_eV": {"+4": null, "+3": 6.26, "+2": null, "+1": null, "0": null, "-1": null, "-2": null, "-3": 14.88, "-4": 17.82}, "formation_energy_with_fermi_level_in_mid_gap_eV": null, "growth_for_these_energies": {"favours_the_defect": "most", "chemical_potentials_from_elements_at_0_K_eV": {"Si": -1.24}, "in_equilibrium_with": ["N₂ gas at 1000 K and 1 bar"]}, "opposite_growth": {"chemical_potentials_from_elements_at_0_K_eV": {"Si": 0.0}, "in_equilibrium_with": ["elemental Si"], "adds_to_formation_energy_eV": 1.24}, "unpaired_electrons": {"+4": 0, "+3": 1, "+2": 0, "+1": 5, "0": 2, "-1": 3, "-2": 2, "-3": 1, "-4": 0}}, "ground_state": {"method": "r²SCAN", "program": "our DFT code", "energy_above_hull_meV_per_atom": 161, "magnetic_order": "none"}, "notes_on_the_results": {"notes": ["Charges from +4 to −4 were calculated, in a supercell of 84 atoms whose images lie 9.5 Å apart. There, at one mean-value k-point, away from Γ, VASP relaxed 54 defect structures with PBEsol, and then, with r²SCAN, the best at each charge that the defect held. A relaxation stops, often at its first step in the second functional, once it is predicted to gain under 4 meV more in the first or 8 meV in the second, and that gain is counted. One that runs out of steps may have up to 50 meV left. The size correction (after Kumagai and Oba) uses a static permittivity of 12.0. Of two sites it is on the one that is lowest at a charge of −4, by 1.61 eV in PBEsol. Its other charges were started only there, and on another site its levels may differ.", "Aligned by the mean electrostatic potential, HSE06's valence-band top lies 0.69 eV below r²SCAN's, and its conduction-band bottom 0.05 eV above r²SCAN's, whose gap is 4.02 eV with the supercell's settings. Unless it is said below, a deep level stays put while those edges move, so its depth changes by that edge's shift.", "The level (−2/−3) isn't settled, since if the localised hole comes out too deep, it comes out too near the valence band. At the level (−3/−4) the hole is localised on a single N (one with 3 Si neighbours). Its energy is taken from the orbital that it empties, in the distorted cell with that orbital filled, since r²SCAN would spread it out, and moves with the valence-band top from r²SCAN to HSE06.", "At a charge of −4, its 6 nearest N (at first 1.88 Å away) move about 0.15 Å outwards. At a charge of −2, with two unpaired electrons and 75% of the atoms' spin on six N, its 6 nearest N (at first 1.88 Å away) move about 0.15 Å outwards. At a charge of −1, with three unpaired electrons and 76% of the atoms' spin on six N, its 6 nearest N (at first 1.88 Å away) move about 0.1 Å outwards. At a charge of 0, with two unpaired electrons and 72% of the atoms' spin on five N, its 6 nearest N (at first 1.88 Å away) move about 0.1 Å outwards. At a charge of +1, with five unpaired electrons and 76% of the atoms' spin on six N, its 6 nearest N (at first 1.88 Å away) move about 0.1 Å outwards. At a charge of −3 the defect has the localised hole. 59% of its orbital is on one N. The N's 3 bonds to Si, of 1.67 to 1.79 Å, lengthen by 0.07 Å.", "At a charge of +2 it or the atoms near it can rearrange, but the best such structure that was found seems to miss being stable by 0.11 eV (which isn't settled) where it comes nearest: one N atom nearby moves 2.2 Å, into the empty site, and then has 3 N at 1.47 to 1.56 Å.", "The following capture's numbers are only for information, and aren't settled, since the energy of one of its two charges isn't. At a charge of −1 the defect can capture an electron from the conduction-band bottom, which frees 2.75 eV. The atoms then move, by 0.5 amu^½ Å in mass-weighted distance, and give 0.40 eV to phonons, so the emission peaks at 2.35 eV. Of that relaxation, 0.25 eV is the correction for the cell's size, mostly for the ions' polarisation beyond it. The motion and its forces are only those within the cell. By the forces that set off that motion, the phonons' mean energy is 89 meV. That makes the band 0.44 eV wide at half its height in the cold, and 0.46 eV at 300 K. The classical barrier to capture and the Huang–Rhys factor are too sensitive to the small forces that were left on the initial structure to be given. Any error in HSE06's gap passes into these energies. Stiff modes rule the phonons' mean energy, so a Huang–Rhys factor made from it would be a lower bound. In our tests in GaN, this method's emission peaks were 0.15 to 0.9 eV too low.", "This method gives each carrier all of its band edge's move from r²SCAN to HSE06, or none of it, though a carrier may really take a part. Carriers that several atoms near the defect share are given none, which may leave the calculated state too low at a charge of +4, +3, +1, 0, −1 and −2. So the energy at a charge of +4, +1, 0, −1 or −2 turns on that, and isn't settled. That leaves the list of stable charges and the levels (+4/+3), (+3/+1), (+1/0), (0/−1), (−1/−2) and (−2/−3) unsettled.", "The closed shell at a charge of +2 came out unstable beside a stable open one, from whose structure it wasn't started. So a lower form or spin of it may have been missed, and its energy and levels aren't settled. That charge may be the lowest in mid-gap, so the energy there isn't settled.", "These numbers aren't settled, and are only for information. The charges that came out stable are +4, +3, +1, 0, −1, −2, −3 and −4. With the Fermi level at the valence-band top, the formation energy came out at 6.08 eV at a charge of +4, 7.04 eV at +2, 7.60 eV at +1, 8.71 eV at 0, 10.29 eV at −1 and 12.29 eV at −2. Counted from the valence-band top, the runs put the level (+4/+3) at 0.17 eV, the level (+3/+1) at 0.67 eV, the level (+1/0) at 1.11 eV, the level (0/−1) at 1.58 eV, the level (−1/−2) at 2.00 eV and the level (−2/−3) at 2.59 eV. In mid-gap the formation energy came out at 7.54 eV.", "N₂ is taken as no richer than at 1000 K and 1 bar, and all else is at 0 K. With the Fermi level less than 0.30 eV below the conduction-band bottom its energy is below zero, so it would form until it had pushed the Fermi level back.", "The size correction reaches 4.0 eV, so the energy at a charge of +4 and −4 is less sure. Its structure at a charge of +4 and +3 isn't described here, and may differ by bonds that are broken or made. Each charge's spin was chosen at a k-point that splits degenerate levels, and in PBEsol unless another came close there, so a higher one may be the true one. Only the nearest neighbours are listed, so longer bonds may be left out. HSE06 often makes so wide a gap too narrow, by a few tenths of an eV or, in the widest, by over 2 eV, so levels may lie further from one edge or both than is given, and one just inside the true gap may be missed. The edges' error also passes into the formation energies of charged states, and of those with a shallow or localised carrier.", "The remaining notes are on the crystal's structure and ground state.", "The crystal lies 161 meV per atom above another structure of this formula, a measured one (COD 2102550) in space group P6_3/m."]}, "run_times": {"this_property": ["Our DFT code, r²SCAN single point (14 atoms, 5×5×5 k-mesh): 6 s on 4 vCPUs (AMD EPYC).", "Our DFT code, HSE06 single point with band energies (14 atoms, 4×4×4 k-mesh, bands at 1 k-point): 15 s on 16 vCPUs (AMD EPYC).", "Our DFT code, r²SCAN single point with band energies (14 atoms, 6×6×6 k-mesh, bands at 4 k-points): 5 s on 4 vCPUs (AMD EPYC).", "Our DFT code, r²SCAN DFPT Γ-point phonons, permittivity and Born charges with their ground state (14 atoms, 5×5×5 k-mesh, further k-points of its own for the field's response): 12 s on 16 vCPUs (AMD EPYC).", "pydefect, finite-size charge corrections, 61 runs: 2 to 3 s each on 4 vCPUs, summing to 2.4 min.", "Its runs, timed or not, include those on the perfect crystal, and any on an element, but not those behind its hull of competing phases."]}}